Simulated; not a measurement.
{"formula": "Hf2Se3", "space_group": "P2_1/m", "property": "electric field gradients and quadrupole couplings", "method": {"name": "r²SCAN", "program": "dft", "known_error": "In our tests on 74 crystals, 83 quadrupole couplings of various elements lay typically 10% from the measured ones, and within 25% four times in five, though small ones can be far off."}, "notes": ["The gradients are for atoms at rest. Vzz is the tensor's principal value of largest size. A coupling is the size of eQVzz/h, for the isotope's tabulated quadrupole moment Q (Stone, IAEA, INDC(NDS)-0833, 2021). A site's number counts its element's sites in the structure's order.", "Spin–orbit coupling is left out, which can move the gradients at and beside Hf. In our tests it moved some heavy elements' by next to nothing, and Bi's in Bi₂Se₃ by over half."], "caution": "Some of these results are doubtful; see the notes after them.", "structure": {"cell": {"a": 6.727, "b": 3.768, "c": 9.439, "beta": 103.69}, "sites": [["Hf", "2e", 0.1392, 0.25, 0.1564], ["Hf", "2e", 0.2828, 0.25, 0.5003], ["Se", "2e", 0.5266, 0.25, 0.3164], ["Se", "2e", 0.7517, 0.25, 0.0056], ["Se", "2e", 0.9707, 0.25, 0.6597]], "relaxed_in": "r²SCAN", "starting_structure": "a calculated one from the Alexandria database"}, "values": {"sites": {"Hf1": {"Vzz_1e21_V_per_m2": -12.0, "asymmetry": 0.88, "Vzz_axis": "at 61° to its shortest bond (to Se)", "isotope": "177Hf", "quadrupole_coupling_size_MHz": 980, "highest_NQR_line_MHz": 193}, "Hf2": {"Vzz_1e21_V_per_m2": -15.9, "asymmetry": 0.1, "Vzz_axis": "at 60° to its shortest bond (to Se)", "isotope": "177Hf", "quadrupole_coupling_size_MHz": 1299, "highest_NQR_line_MHz": 278}, "Se1": {"Vzz_1e21_V_per_m2": 3.19, "asymmetry": 0.91}, "Se2": {"Vzz_1e21_V_per_m2": 1.32, "asymmetry": 0.36}, "Se3": {"Vzz_1e21_V_per_m2": -3.33, "asymmetry": 0.17}}}, "ground_state": {"method": "r²SCAN", "program": "dft", "energy_above_hull_meV_per_atom": 36, "magnetic_order": "none"}, "notes_on_the_results": {"notes": ["At Se1, Se2 and Se3, a coarser mesh of k-points may change the gradient by up to a quarter, or by 0.04 × 10²¹ V/m² where it is small.", "Where the asymmetry is near 1, Vzz's sign and axis say little.", "The remaining notes are on the crystal's structure and ground state.", "Another structure of this formula, one from the Materials Project in space group Cc, lies 18 meV per atom below the crystal.", "The ground state's bands, in r²SCAN, touch or overlap only slightly, and that functional can close a real gap."]}, "run_times": {"this_property": ["r²SCAN single point with electric field gradients, 2 runs (10 atoms): 33 s (840 k-points) and 52 s (1,680 k-points) on 16 vCPUs (AMD EPYC)."]}}